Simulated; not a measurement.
{"reaction": "[Ga(H₃SiO₄)(H₂O)₅]²⁺ + H₃SiO₄⁻ ⇌ [Ga(H₃SiO₄)₂(H₂O)₄]⁺ + H₂O", "what": "Binding of H₃SiO₄⁻, to give Ga(III) with 2 × silicate, at a net charge of +1", "ligand": {"name": "silicate", "as_a_neutral_molecule": "H₄SiO₄", "SMILES_without_its_movable_protons,_and_with_its_donors_numbered": "[O-:1][Si]([O-:2])([O-:3])[O-:4]"}, "about": "An equilibrium in water at 25 °C and infinite dilution, of the sort that decides what wet etches, cleans and polishes dissolve and keep in solution. A complex here has one central atom, and is given in its lowest form found, with whatever number of bound waters that has. Ions and ligands are crossed to fill series, so many of these species would really precipitate, polymerise or react further, or form too slowly to be seen, and none of that is considered.", "series": ["Binding of H₃SiO₄⁻, to give M(III) with 2 × silicate, at a net charge of +1", "Binding of L, with a charge of −1, to give Ga(III) with 2 × L, at a net charge of +1", "Binding of H₃SiO₄⁻, to give Ga(III) with n × silicate, at a net charge of +3 − n"], "method": {"solvent": "There are two models of the water, both inside a continuum. The fuller one gives each solute 12 explicit outer waters, beyond any that are bound to its centre. The other has no outer waters. The continuum has no hydrogen bonds, and hydrates small or highly charged ions too weakly, so without outer waters a reaction that neutralises charge is often too favourable by many powers of ten.", "structures": "The learned potential OrbMol-v2, with a cheap continuum and corrections from DFT, searched the number of bound waters, the donors, the protons' places, the shape and the conformation. The lowest forms were then relaxed in B3LYP-D4 by PySCF, in C-PCM water with SMD's radii, with def2-SVP on H to F, def2-TZVP on heavier atoms (less the main groups' f functions), and diffuse functions on N, chalcogens and halogens. They were ranked by their free energy in ωB97M-V, the main method, less 8 kJ/mol for each bound water, which is our estimate of its gain from outer waters. The lowest was given outer waters, as were any close second and any likely form with one or two more bound waters, which may last only among outer ones. The lowest of those was then taken, by that method and the potential's vibrations, or by DFT's own where those were in doubt. It's used in every method. The model with no outer waters uses the form from which that cluster was begun, which needn't be its own lowest. Except under its clusters, a species is described below as it is with no outer waters.", "outer_waters": "The learned potential searched about 250 arrangements of the outer waters on that form, and B3LYP-D4 relaxed the whole of the likeliest cluster in which the solute keeps its protons and ligands. Its vibrations are from one-sided differences of DFT's forces, less the potential's estimate of their anharmonic error. A solute X has the chemical potential of X(H₂O)₁₂, less that of (H₂O)₁₂ at a twelfth of the liquid's concentration. One minimum so stands for the liquid's many arrangements. Bound waters may come off as it relaxes, which leaves more than 12 outer ones, and those further ones are subtracted at water's own chemical potential. The solute's conformation isn't searched again among the waters, so it may keep an inner hydrogen bond that they would really open. A free ligand, or an ion with only water's ligands, usually has the mean of two or three independent searches. Any CCSD(T) value with outer waters is ωB97M-V's, plus what CCSD(T) changes in the reaction without them, in which each proton is for this counted as H₃O⁺ less H₂O. There is none if a species has another form among the waters.", "free_energies": "All methods share the terms for nuclear motion: a rigid rotor with B3LYP-D4's unscaled harmonic vibrations, from differences of its forces, with Grimme's free-rotor entropy for modes under about 100 cm⁻¹. Small imaginary wavenumbers, which waters' nearly free turns often give, count as real. The terms include the spin's multiplicity and the symmetry number, which for a complex and its clusters is that of its donors on the nearest ideal polyhedron, halved if it's chiral and its ligand isn't. A linear complex has the whole molecule's, if that is larger. Other forms, conformers and orbital degeneracy aren't counted. Solutes are at 1 mol/L, and water is the pure liquid.", "energies": "Final energies are single points by PySCF, in the def2-TZVPD basis with density fitting, in SMD's continuum of water at 25 °C, with SMD18's radii for Br and I and at least 2 Å for each metal. Elements past Kr have def2's scalar-relativistic core potentials, and there is no other relativity, no spin–orbit coupling and no counterpoise correction. The second continuum is C-PCM, with 1.2 times the van der Waals radii (1.32 Å for H, and at least 2.4 Å for metals) and no surface tensions. The values in a vacuum are on the same structures. There most ions with two or more negative charges don't bind their last electrons, which only the basis holds in.", "water": "With outer waters, a water molecule's chemical potential is the step from (H₂O)₁₂ to (H₂O)₁₃, by the means of about 16 searches of each. Without them, it's that of one molecule in the continuum, at 55.34 mol/L.", "properties": "Charges, spins and Wiberg's bond orders are of ωB97M-V's orbitals in SMD, in intrinsic atomic orbitals that are built on the free atoms' Hartree–Fock orbitals. The frontier levels are that calculation's too, where the lowest empty one is often a diffuse state, and the dipole is about the centre of mass.", "tests": "Of 464 species that were searched again with twice the starts, 13 came out over 14 kJ/mol lower with outer waters, which is 2.5 powers of ten in a constant, and 13 as much higher. The largest fall was 25 kJ/mol. Of 925 searches of outer waters on ions that had several, 1 ended over 25 kJ/mol above their middle one, or the lower of two. Such a stray is left out, but wouldn't be noticed in a complex with a ligand, which nearly always has only one. In 189 reactions with no outer waters, ωB97M-V/def2-QZVPPD was 2.9 kJ/mol from the main method on average (4.2% of their free energies' mean size). In 189 reactions with no outer waters, ωB97M-V by Psi4 was 0.9 kJ/mol from the main method on average (1.3% of their free energies' mean size).", "runs": "The runs below include those on rival forms, whose warnings needn't apply to the forms that are used."}, "results": [{"model": "with 12 outer waters", "equation": "[Ga(H₃SiO₄)(H₂O)₅]²⁺ + H₃SiO₄⁻ ⇌ [Ga(H₃SiO₄)₂(H₂O)₄]⁺ + H₂O", "known_error": "Against 553 binding constants that were measured, or follow from measured constants, ωB97M-V's values with 12 outer waters were 2.5 powers of ten off on average (50% of their mean size), with a mean error of +1.8. The other methods' average misses were: PBE0-D3(BJ) 3.3, r²SCAN-D4 2.9, CCSD(T) 2.5 (on 131). Between like-charged cases that differ only in the ion or the ligand, the 2741 changes were off by 67% of their measured mean size, and 92% of the 1754 of a power of ten or more had the right sign. Within one oxidation state, the 2708 changes were off by 67% of their measured mean size, and 92% of the 1736 of a power of ten or more had the right sign. The check of ωB97M-V, whose marks were 2 powers of ten, 50% and 85%, was missed. For the 270 with a ligand that we class, like this one, as binding by one donor, the mean error was +0.3, with a standard deviation of 1.9. For the 137 with this case's charges, the mean error was +1.3, with a standard deviation of 2.0. For the 7 with this ion, the mean error was +3.3, with a standard deviation of 3.2. For the 5 with this ligand, the mean error was −0.6, with a standard deviation of 1.7.", "scatter": "Independent searches of one solute's outer waters scatter by about 6 kJ/mol, which here is a standard deviation of about 1.5 in the value.", "log₁₀ K of binding": {"ωB97M-V": 5.7, "PBE0-D3(BJ)": 5.0, "r²SCAN-D4": 4.2}, "agreement": "The 3 methods agree in sign, and span 1.5, or 26% of ωB97M-V's value. They share the structures and the model of the water, whose errors aren't in that spread."}, {"model": "with no outer waters", "equation": "[Ga(H₃SiO₄)(H₂O)₅]²⁺ + H₃SiO₄⁻ ⇌ [Ga(H₃SiO₄)₂(H₂O)₄]⁺ + H₂O", "known_error": "Against 553 binding constants that were measured, or follow from measured constants, ωB97M-V's values with no outer waters were 9.3 powers of ten off on average (185% of their mean size), with a mean error of +9.3. The other methods' average misses were: PBE0-D3(BJ) 10.0, r²SCAN-D4 10.1, LC-ωPBE-D3(BJ) 10.4, CCSD(T) 9.1 (on 188). Between like-charged cases that differ only in the ion or the ligand, the 2741 changes were off by 121% of their measured mean size, and 93% of the 1754 of a power of ten or more had the right sign. Within one oxidation state, the 2708 changes were off by 120% of their measured mean size, and 93% of the 1736 of a power of ten or more had the right sign. The check of ωB97M-V, whose marks were 2 powers of ten, 50% and 85%, was missed. For the 270 with a ligand that we class, like this one, as binding by one donor, the mean error was +6.9, with a standard deviation of 5.1. For the 137 with this case's charges, the mean error was +7.7, with a standard deviation of 4.2. For the 7 with this ion, the mean error was +16.2, with a standard deviation of 8.6. For the 5 with this ligand, the mean error was +8.7, with a standard deviation of 4.0.", "log₁₀ K of binding": {"ωB97M-V": 16.7, "PBE0-D3(BJ)": 17.2, "r²SCAN-D4": 17.2, "LC-ωPBE-D3(BJ)": 17.0}, "agreement": "The 4 methods agree in sign, and span 0.5, or 3% of ωB97M-V's value. They share the structures and the model of the water, whose errors aren't in that spread.", "in_another_continuum": {"ωB97M-V in C-PCM": 26.8}}], "free_energy's_parts_kJ_per_mol": {"ωB97M-V energy in a vacuum": -1051.5, "ωB97M-V SMD solvation": 929.8, "B3LYP-D4 nuclear motion, with spin and symmetry": 26.5, "total with no outer waters": -95.2, "ωB97M-V change to the model with outer waters": 62.6, "total with 12 outer waters": -32.6}, "species": [{"species": "[Ga(H₃SiO₄)(H₂O)₅]²⁺", "spin": "singlet", "coordination_number": 6, "shape": "octahedral", "opposite_each_other": ["H₂O and H₂O", "H₂O and H₂O", "H₂O and O of H₃SiO₄"], "bonds_to_the_centre": [{"donor": "O of H₃SiO₄", "B3LYP-D4_lengths_Å": [1.868], "ωB97M-V_bond_orders": [0.59]}, {"donor": "H₂O", "B3LYP-D4_lengths_Å": [2.019, 2.028, 2.032, 2.034, 2.042], "ωB97M-V_bond_orders": [0.38, 0.38, 0.37, 0.38, 0.38]}], "ωB97M-V_charges_e": {"Ga": 1.38, "H₃SiO₄": -0.47, "H₂O, on average": 0.22}, "the_ligands'_movable_protons_are_on": {"O": 3}, "most_positive_proton": {"on": "O", "ωB97M-V_charge_e": 0.454, "B3LYP-D4_bond_length_Å": 0.974}, "ωB97M-V_levels_eV": {"highest filled": -11.667, "lowest empty": 0.185}, "ωB97M-V_dipole_D": 16.5, "ωB97M-V_SMD_solvation_energy_kJ_per_mol": -963.3, "B3LYP-D4_zero_point_energy_kJ_per_mol": 460.5, "symmetry_number": 4, "searched": {"relaxations by the learned potential": 660, "constitutions ranked by DFT": 27, "forms that DFT began to relax": 6}, "its_clusters_with_outer_waters": [{"hydrogen_bonds_given_to_the_outer_waters": 11, "hydrogen_bonds_taken_from_them": 2, "ωB97M-V_charge_on_them_e": 0.82, "B3LYP-D4_bonds_to_the_centre_Å": {"O of H₃SiO₄": [1.912], "H₂O": [1.988, 2.005, 2.036, 2.046, 2.049]}, "ωB97M-V_chemical_potential_less_that_with_no_outer_waters_kJ_per_mol": -59.5}]}, {"species": "H₃SiO₄⁻", "spin": "singlet", "the_ligands'_movable_protons_are_on": {"O": 3}, "most_positive_proton": {"on": "O", "ωB97M-V_charge_e": 0.409, "B3LYP-D4_bond_length_Å": 0.968}, "ωB97M-V_most_negative_donor's_charge_e": -1.24, "ωB97M-V_levels_eV": {"highest filled": -9.673, "lowest empty": 0.75}, "ωB97M-V_dipole_D": 2.56, "ωB97M-V_SMD_solvation_energy_kJ_per_mol": -328.1, "B3LYP-D4_zero_point_energy_kJ_per_mol": 118.1, "symmetry_number": 3, "searched": {"relaxations by the learned potential": 176, "constitutions ranked by DFT": 1, "forms that DFT began to relax": 5}, "its_clusters_with_outer_waters": [{"hydrogen_bonds_given_to_the_outer_waters": 3, "hydrogen_bonds_taken_from_them": 6, "ωB97M-V_charge_on_them_e": -0.26, "ωB97M-V_chemical_potential_less_that_with_no_outer_waters_kJ_per_mol": -28.3}, {"hydrogen_bonds_given_to_the_outer_waters": 3, "hydrogen_bonds_taken_from_them": 6, "ωB97M-V_charge_on_them_e": -0.26, "ωB97M-V_chemical_potential_less_that_with_no_outer_waters_kJ_per_mol": -24.0}, {"hydrogen_bonds_given_to_the_outer_waters": 3, "hydrogen_bonds_taken_from_them": 6, "ωB97M-V_charge_on_them_e": -0.25, "ωB97M-V_chemical_potential_less_that_with_no_outer_waters_kJ_per_mol": -29.5}]}, {"species": "[Ga(H₃SiO₄)₂(H₂O)₄]⁺", "spin": "singlet", "coordination_number": 6, "shape": "octahedral", "opposite_each_other": ["H₂O and H₂O", "H₂O and H₂O", "O of H₃SiO₄ and O of H₃SiO₄"], "bonds_to_the_centre": [{"donor": "O of H₃SiO₄", "B3LYP-D4_lengths_Å": [1.882, 1.882], "ωB97M-V_bond_orders": [0.56, 0.56]}, {"donor": "H₂O", "B3LYP-D4_lengths_Å": [2.069, 2.075, 2.078, 2.081], "ωB97M-V_bond_orders": [0.35, 0.35, 0.35, 0.34]}], "ωB97M-V_charges_e": {"Ga": 1.32, "H₃SiO₄, on average": -0.5, "H₂O, on average": 0.17}, "the_ligands'_movable_protons_are_on": {"O": 6}, "most_positive_proton": {"on": "O", "ωB97M-V_charge_e": 0.439, "B3LYP-D4_bond_length_Å": 0.971}, "ωB97M-V_levels_eV": {"highest filled": -11.354, "lowest empty": 0.313}, "ωB97M-V_dipole_D": 3.33, "ωB97M-V_SMD_solvation_energy_kJ_per_mol": -330.8, "B3LYP-D4_zero_point_energy_kJ_per_mol": 519.4, "symmetry_number": 8, "searched": {"relaxations by the learned potential": 616, "constitutions ranked by DFT": 27, "forms that DFT began to relax": 12}, "B3LYP-D4_harmonic_wavenumbers_cm⁻¹": "30 48 57 69 117 135 137 144 168 171 175 184 199 201 212 213 239 244 254 261 270 273 277 294 301 313 322 335 337 342 351 359 363 370 376 394 399 405 413 494 533 598 604 613 620 761 763 794 794 807 808 842 845 857 863 866 873 891 897 934 934 1041 1043 1588 1592 1593 1599 3407 3415 3424 3427 3783 3783 3784 3785 3803 3803 3805 3806 3810 3811", "B3LYP-D4_atoms_Å": "Ga 0.000 0.000 0.000; O 0.410 0.559 1.750; Si 0.691 2.007 2.354; O -0.675 2.898 2.061; O 1.978 2.632 1.525; O 1.100 2.047 3.936; O -0.409 -0.535 -1.758; Si -0.645 -1.980 -2.388; O 0.751 -2.830 -2.117; O -1.058 -2.006 -3.969; O -1.909 -2.654 -1.563; O -1.368 1.547 -0.206; O -1.528 -1.188 0.732; O 1.559 1.157 -0.742; O 1.317 -1.592 0.247; H 1.372 -2.165 -0.556; H -1.313 -1.669 1.548; H -0.400 -1.753 -4.635; H -1.296 2.220 0.514; H 2.263 3.547 1.662; H 1.875 1.838 -0.100; H -2.174 -3.574 -1.714; H -0.711 3.842 2.280; H 0.434 1.823 4.604; H -1.313 2.025 -1.050; H 0.819 -3.767 -2.358; H 1.368 1.615 -1.577; H -1.838 -1.858 0.075; H 2.225 -1.323 0.467", "its_clusters_with_outer_waters": [{"hydrogen_bonds_given_to_the_outer_waters": 10, "hydrogen_bonds_taken_from_them": 4, "ωB97M-V_charge_on_them_e": 0.57, "B3LYP-D4_bonds_to_the_centre_Å": {"O of H₃SiO₄": [1.89, 1.904], "H₂O": [2.04, 2.059, 2.075, 2.088]}, "ωB97M-V_chemical_potential_less_that_with_no_outer_waters_kJ_per_mol": -33.2}], "the_first_cluster's_B3LYP-D4_atoms_Å": "Ga 0.000 0.000 0.000; O 0.190 0.504 1.827; Si 0.825 1.844 2.449; O 0.039 3.128 1.775; O 2.405 1.874 1.950; O 0.698 1.926 4.068; O -0.262 -0.481 -1.809; Si -0.349 -1.939 -2.494; O 0.860 -2.905 -1.926; O -0.288 -1.812 -4.122; O -1.774 -2.587 -1.990; O -1.165 1.682 -0.230; O -1.716 -1.095 0.463; O 1.716 1.011 -0.583; O 1.133 -1.641 0.432; H 1.310 -2.194 -0.368; H -1.658 -1.551 1.327; H 0.426 -1.192 -4.439; H -0.835 2.424 0.330; H 2.955 2.690 2.119; H 2.136 1.534 0.138; H -1.896 -3.570 -2.033; H 0.478 4.012 1.725; H 0.550 1.101 4.606; H -1.259 1.988 -1.164; H 1.559 -3.264 -2.542; H 1.644 1.566 -1.413; H -1.917 -1.768 -0.227; H 2.002 -1.388 0.860; O -1.150 1.775 -2.918; H -0.925 0.831 -2.697; H -1.881 1.757 -3.553; O 1.346 5.527 1.689; H 1.329 5.980 0.830; H 1.020 6.184 2.326; O 3.681 4.179 2.385; H 2.949 4.779 2.114; H 4.407 4.367 1.770; O -2.075 -5.268 -2.164; H -2.972 -5.575 -1.953; H -1.502 -5.744 -1.541; O 3.969 -1.405 -3.747; H 4.077 -1.037 -2.832; H 4.822 -1.278 -4.189; O 1.510 2.157 -2.962; H 1.900 3.020 -3.168; H 0.535 2.253 -3.085; O -0.780 -1.575 3.195; H -0.348 -0.805 2.737; H -0.180 -2.322 3.044; O 2.733 -3.812 -3.573; H 3.290 -2.999 -3.670; H 3.309 -4.469 -3.153; O 1.722 -0.105 -4.736; H 2.547 -0.557 -4.442; H 1.668 0.691 -4.166; O 3.412 -0.784 1.543; H 3.902 -0.710 0.699; H 3.168 0.142 1.757; O 0.148 -0.291 5.487; H -0.215 -0.869 4.775; H 0.931 -0.758 5.816; O 4.099 -0.366 -1.218; H 4.744 0.358 -1.252; H 3.231 0.080 -1.096"}], "run_times": ["a search by a learned potential (OrbMol-v2, with a cheap continuum), with single points by B3LYP-D4 in C-PCM water in PySCF, 2 runs (24 to 29 atoms): 350 to 591 s each on 16 vCPUs (AMD EPYC).", "relaxation of the likeliest forms by B3LYP-D4 in C-PCM water, in PySCF (24 atoms): 486 s on 8 vCPUs (AMD EPYC).", "a search by a learned potential (OrbMol-v2, with a cheap continuum), with single points and forces by B3LYP-D4 in C-PCM water in PySCF, 3 runs (24 to 29 atoms): 256 to 810 s each on 16 vCPUs (AMD EPYC).", "a search by a learned potential (OrbMol-v2, with a cheap continuum), with single points by B3LYP-D4 in C-PCM water in PySCF, 2 runs (3 to 8 atoms): 18 to 67 s each on 8 vCPUs (AMD EPYC).", "relaxation of the likeliest forms by B3LYP-D4 in C-PCM water, in PySCF, 2 runs (3 to 8 atoms): 17 to 177 s each on 4 vCPUs (AMD EPYC).", "vibrations by B3LYP-D4 in C-PCM water, in PySCF, 2 runs (3 to 8 atoms): 5 to 91 s each on 4 vCPUs (AMD EPYC).", "def2-TZVPD single points in PySCF, in four functionals in SMD water, and in ωB97M-V also in C-PCM and a vacuum, 8 runs (3 to 24 atoms): 11 to 1,077 s each on 4 vCPUs (AMD EPYC).", "vibrations by B3LYP-D4 in C-PCM water, in PySCF (24 atoms): 823 s on 16 vCPUs (Intel Xeon).", "a search of outer waters by a learned potential (OrbMol-v2, with a cheap continuum), 5 runs (44 to 65 atoms): 609 to 1,667 s each on 32 vCPUs (AMD EPYC).", "relaxation with outer waters by B3LYP-D4 in C-PCM water, in PySCF, 2 runs (60 to 65 atoms): 948 to 1,010 s each on 32 vCPUs (AMD EPYC).", "vibrations with outer waters by B3LYP-D4 in C-PCM water, in PySCF, 11 runs (44 to 65 atoms): 1,371 to 3,273 s each on 32 vCPUs (AMD EPYC, Intel Xeon).", "def2-TZVPD single points in PySCF, in three functionals in SMD water, 2 runs (60 to 65 atoms): 1,029 to 1,545 s each on 32 vCPUs (AMD EPYC).", "relaxation with outer waters by B3LYP-D4 in C-PCM water, in PySCF, 3 runs (44 atoms): 348 to 768 s each on 16 vCPUs (AMD EPYC, Intel Xeon).", "def2-TZVPD single points in PySCF, in three functionals in SMD water, 3 runs (44 atoms): 546 to 598 s each on 16 vCPUs (AMD EPYC, Intel Xeon).", "relaxation of the likeliest forms by B3LYP-D4 in C-PCM water, in PySCF, 2 runs (29 atoms): 1,229 to 1,288 s each on 16 vCPUs (AMD EPYC, Intel Xeon).", "def2-TZVPD single points in PySCF, in four functionals in SMD water, and in ωB97M-V also in C-PCM and a vacuum, 8 runs (29 atoms): 731 to 1,080 s each on 8 vCPUs (AMD EPYC).", "vibrations by B3LYP-D4 in C-PCM water, in PySCF (29 atoms): 845 s on 32 vCPUs (AMD EPYC)."]}